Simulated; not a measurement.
{"formula": "SiP2O7", "space_group": "Pa-3", "property": "the optical frequencies, with the atoms that move in each", "method": {"name": "lattice dynamics at Γ, starting from the crystal as relaxed in r²SCAN+D3", "program": "our DFT code", "run_in": "r²SCAN+D3", "as_run": ["Our DFT code calculated the vibrations at Γ by perturbation theory in r²SCAN+D3, for the relaxed crystal."], "in_general": "The harmonic frequencies at the zone centre of the primitive cell are calculated in the ground state's own method and magnetic order, for a metal or an insulator. They leave out the longitudinal shift, anharmonicity and the rest of the zone, so they can't show that a crystal is stable. Against 15 or more crystals' measurements, r²SCAN's and HSE06's highest frequency was typically 2 or 3% off, more if soft. Our DFT code gives the force constants, or VASP the forces on displaced atoms, from which our own scripts take them. The scripts impose the crystal's symmetry and the acoustic sum rule, and find the modes.", "caveats": ["This is the small average cell, with straight P–O–P links. The real cubic crystal has a cell 27 times as large, in which most are bent."]}, "notes": ["Our DFT code calculated the vibrations at Γ by perturbation theory in r²SCAN+D3, for the relaxed crystal."], "values": {"lowest_optical_vibration_at_Γ_in_cm⁻¹": 96, "highest_vibration_at_Γ_without_the_longitudinal_shift_in_cm⁻¹": 1368}, "structure": {"cell": {"a": 7.639}, "sites": [["Si", "4a", 0, 0, 0], ["P", "8c", 0.3801, 0.3801, 0.3801], ["O", "4b", 0.5, 0.5, 0.5], ["O", "24d", 0.0613, 0.6935, 0.3954]], "relaxed_in": "r²SCAN+D3", "starting_structure": "a calculated one from the Materials Project"}, "notes_on_the_results": {"notes": ["Optical vibrations at Γ in cm⁻¹, each with the element that has the largest share of its kinetic energy: 96 (×3, 99% O), 98 (×2, 83% O), 108 (76% O), 117 (×3, 84% O), 143 (×3, 91% O), 184 (68% O), 210 (×3, 72% O), 232 (×3, 94% O), 240 (×2, 85% O), 251 (91% O), 255 (×2, 65% O), 270 (×3, 80% O), 272 (×3, 89% O), 332 (×3, 60% O), 375 (×3, 83% O), 379 (×3, 50% O), 387 (×3, 91% O), 392 (97% O), 406 (×2, 92% O), 407 (×2, 62% O), 412 (×3, 89% O), 436 (×3, 86% O), 441 (×2, 90% O), 443 (×3, 80% O), 444 (50% O), 445 (×3, 56% O), 451 (×3, 66% O), 554 (×2, 58% O), 574 (×3, 69% O), 585 (×3, 51% O), 619 (53% Si), 639 (×3, 51% Si), 664 (×3, 43% Si), 678 (×2, 42% Si), 697 (×3, 40% Si), 705 (79% P), 725 (×3, 72% P), 1051 (82% O), 1052 (×3, 80% O), 1152 (×2, 64% O), 1155 (×3, 63% O), 1201 (×3, 88% O), 1206 (×3, 92% O), 1209 (×3, 68% O), 1213 (96% O), 1213 (×2, 65% O), 1228 (×3, 67% O), 1266 (91% O), 1368 (×3, 70% O). In a polar crystal these are the transverse frequencies.", "Each element's frequency in cm⁻¹, if one of its atoms moved in every primitive cell, all in step, with the other atoms held, as a root mean square over sites and directions: Si 542, P 772 and O 687. The root mean square of all the frequencies at Γ, with the three acoustic ones as zero, is 692 cm⁻¹."]}, "run_times": {"this_calculation": ["Our DFT code, r²SCAN+D3 DFPT Γ-point phonons with their ground state (40 atoms, 3×3×3 k-mesh): 28 s on 16 vCPUs (AMD EPYC)."]}}